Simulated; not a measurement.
{"series": "Ions by the loss of NCO from SiMeₙ(NCO), in the gas", "what_changes": "the number of Me ligands, n", "about": "These values are gathered from the members' own records, and the series may have further members that aren't given here. A pair of members is compared in the methods that have both. The methods disagree on it if two put it in opposite orders, each by more than any stated margin, and it's otherwise too close to tell if one is within that margin. Signs are counted likewise. A percentage is null where the mean size is within the margin. Agreement between methods doesn't show that they're right.", "quantities": [{"quantity": "the threshold at 0 K of dissociative attachment, with the electron on what is lost, in eV", "methods_and_checks": ["A threshold is the least energy that an electron has to bring for the parts at rest, with no barrier or resonance calculated, and a negative one means that the step gives out energy. Single points in PySCF, in a triple-zeta basis with diffuse functions (quadruple zeta for CCSD(T)), on ωB97X-D3(BJ) structures, with a shared spin–orbit shift and, unless the value is vertical, zero-point energy. A member may never have been made. Each ion has the lowest form that any start reached. Other isomers weren't searched for, and may lie lower. Thresholds of attachment aren't checked against measurements."], "members": [{"member": "e⁻ + Si(NCO) → Si + NCO⁻", "ωB97M-V": 1.23, "PBE0-D3(BJ)": 1.29, "r²SCAN-D4": 1.3, "B2GP-PLYP-D3(BJ)": 1.17, "CCSD(T)": 1.05}, {"member": "e⁻ + SiMe(NCO) → SiMe + NCO⁻", "ωB97M-V": 1.38, "PBE0-D3(BJ)": 1.34, "r²SCAN-D4": 1.34, "B2GP-PLYP-D3(BJ)": 1.31, "CCSD(T)": 1.24}, {"member": "e⁻ + SiMe2(NCO) → SiMe2 + NCO⁻", "ωB97M-V": 0.46, "PBE0-D3(BJ)": 0.84, "r²SCAN-D4": 0.95, "B2GP-PLYP-D3(BJ)": 0.66, "CCSD(T)": 0.47}, {"member": "e⁻ + SiMe3(NCO) → SiMe3 + NCO⁻", "ωB97M-V": 1.94, "PBE0-D3(BJ)": 1.83, "r²SCAN-D4": 1.79, "B2GP-PLYP-D3(BJ)": 1.86, "CCSD(T)": 1.81}], "agreement": {"margin": 0.05, "all methods": {"on_each_member's_sign": {"agree": 4, "disagree": 0}, "on_each_pair's_order": {"agree": 5, "disagree": 0, "too_close_to_tell": 1}}, "PBE0-D3(BJ) against ωB97M-V": {"on_each_member's_sign": {"agree": 4, "disagree": 0}, "on_each_pair's_order": {"agree": 5, "disagree": 0, "too_close_to_tell": 1}, "mean_difference": 0.0725, "mean_absolute_difference_as_percent_of_the_mean_size": 11.8, "mean_absolute_difference_in_changes_between_members_as_percent_of_their_mean_size": 34.2}, "r²SCAN-D4 against ωB97M-V": {"on_each_member's_sign": {"agree": 4, "disagree": 0}, "on_each_pair's_order": {"agree": 5, "disagree": 0, "too_close_to_tell": 1}, "mean_difference": 0.0925, "mean_absolute_difference_as_percent_of_the_mean_size": 15.0, "mean_absolute_difference_in_changes_between_members_as_percent_of_their_mean_size": 44.2}, "B2GP-PLYP-D3(BJ) against ωB97M-V": {"on_each_member's_sign": {"agree": 4, "disagree": 0}, "on_each_pair's_order": {"agree": 6, "disagree": 0}, "mean_difference": -0.0025, "mean_absolute_difference_as_percent_of_the_mean_size": 8.2, "mean_absolute_difference_in_changes_between_members_as_percent_of_their_mean_size": 18.5}, "CCSD(T) against ωB97M-V": {"on_each_member's_sign": {"agree": 4, "disagree": 0}, "on_each_pair's_order": {"agree": 6, "disagree": 0}, "mean_difference": -0.11, "mean_absolute_difference_as_percent_of_the_mean_size": 9.2, "mean_absolute_difference_in_changes_between_members_as_percent_of_their_mean_size": 12.6}}}, {"quantity": "the threshold at 0 K of dissociative ionisation, in eV", "methods_and_checks": ["A threshold is the least energy that an electron has to bring for the parts at rest, with no barrier or resonance calculated, and a negative one means that the step gives out energy. Single points in PySCF, in a triple-zeta basis with diffuse functions (quadruple zeta for CCSD(T)), on ωB97X-D3(BJ) structures, with a shared spin–orbit shift and, unless the value is vertical, zero-point energy. A member may never have been made. Each ion has the lowest form that any start reached. Other isomers weren't searched for, and may lie lower. The check that follows covers only the members that are marked as within it. On 16 measured thresholds of dissociative ionisation (of halomethanes, three hydrides and three carbonyls), ωB97M-V is off by a mean of 0.25 eV (2.1%), which passes the limit of 3% that was set beforehand, as do its trends."], "members": [{"member": "e⁻ + Si(NCO) → Si⁺ + NCO + 2 e⁻", "ωB97M-V": 12.61, "PBE0-D3(BJ)": 12.9, "r²SCAN-D4": 12.95, "B2GP-PLYP-D3(BJ)": 12.76, "CCSD(T)": 12.74}, {"member": "e⁻ + SiMe(NCO) → SiMe⁺ + NCO + 2 e⁻", "ωB97M-V": 11.65, "PBE0-D3(BJ)": 11.85, "r²SCAN-D4": 11.86, "B2GP-PLYP-D3(BJ)": 11.86, "CCSD(T)": 11.83}, {"member": "e⁻ + SiMe2(NCO) → SiMe2⁺ + NCO + 2 e⁻", "ωB97M-V": 11.69, "PBE0-D3(BJ)": 11.82, "r²SCAN-D4": 11.78, "B2GP-PLYP-D3(BJ)": 11.9, "CCSD(T)": 11.9}, {"member": "e⁻ + SiMe3(NCO) → SiMe3⁺ + NCO + 2 e⁻", "ωB97M-V": 11.47, "PBE0-D3(BJ)": 11.48, "r²SCAN-D4": 11.44, "B2GP-PLYP-D3(BJ)": 11.62, "CCSD(T)": 11.65}], "agreement": {"margin": 0.05, "all methods": {"on_each_member's_sign": {"agree": 4, "disagree": 0}, "on_each_pair's_order": {"agree": 5, "disagree": 1}}, "PBE0-D3(BJ) against ωB97M-V": {"on_each_member's_sign": {"agree": 4, "disagree": 0}, "on_each_pair's_order": {"agree": 5, "disagree": 0, "too_close_to_tell": 1}, "mean_difference": 0.158, "mean_absolute_difference_as_percent_of_the_mean_size": 1.3, "mean_absolute_difference_in_changes_between_members_as_percent_of_their_mean_size": 26.3}, "r²SCAN-D4 against ωB97M-V": {"on_each_member's_sign": {"agree": 4, "disagree": 0}, "on_each_pair's_order": {"agree": 5, "disagree": 0, "too_close_to_tell": 1}, "mean_difference": 0.152, "mean_absolute_difference_as_percent_of_the_mean_size": 1.4, "mean_absolute_difference_in_changes_between_members_as_percent_of_their_mean_size": 35.5}, "B2GP-PLYP-D3(BJ) against ωB97M-V": {"on_each_member's_sign": {"agree": 4, "disagree": 0}, "on_each_pair's_order": {"agree": 5, "disagree": 0, "too_close_to_tell": 1}, "mean_difference": 0.18, "mean_absolute_difference_as_percent_of_the_mean_size": 1.5, "mean_absolute_difference_in_changes_between_members_as_percent_of_their_mean_size": 6.9}, "CCSD(T) against ωB97M-V": {"on_each_member's_sign": {"agree": 4, "disagree": 0}, "on_each_pair's_order": {"agree": 5, "disagree": 0, "too_close_to_tell": 1}, "mean_difference": 0.175, "mean_absolute_difference_as_percent_of_the_mean_size": 1.5, "mean_absolute_difference_in_changes_between_members_as_percent_of_their_mean_size": 6.9}}}, {"quantity": "the threshold at 0 K of dissociative attachment, with the electron on what remains, in eV", "methods_and_checks": ["A threshold is the least energy that an electron has to bring for the parts at rest, with no barrier or resonance calculated, and a negative one means that the step gives out energy. Single points in PySCF, in a triple-zeta basis with diffuse functions (quadruple zeta for CCSD(T)), on ωB97X-D3(BJ) structures, with a shared spin–orbit shift and, unless the value is vertical, zero-point energy. A member may never have been made. Each ion has the lowest form that any start reached. Other isomers weren't searched for, and may lie lower. Thresholds of attachment aren't checked against measurements."], "members": [{"member": "e⁻ + Si(NCO) → Si⁻ + NCO", "ωB97M-V": 3.43, "PBE0-D3(BJ)": 3.26, "r²SCAN-D4": 3.13, "B2GP-PLYP-D3(BJ)": 3.51, "CCSD(T)": 3.22}, {"member": "e⁻ + SiMe(NCO) → SiMe⁻ + NCO", "ωB97M-V": 4.16, "PBE0-D3(BJ)": 3.85, "r²SCAN-D4": 3.69, "B2GP-PLYP-D3(BJ)": 4.16, "CCSD(T)": 3.98}, {"member": "e⁻ + SiMe2(NCO) → SiMe2⁻ + NCO", "ωB97M-V": 3.62, "PBE0-D3(BJ)": 3.7, "r²SCAN-D4": 3.64, "B2GP-PLYP-D3(BJ)": 3.85, "CCSD(T)": 3.6}, {"member": "e⁻ + SiMe3(NCO) → SiMe3⁻ + NCO", "ωB97M-V": 4.5, "PBE0-D3(BJ)": 4.52, "r²SCAN-D4": 4.46, "B2GP-PLYP-D3(BJ)": 4.69, "CCSD(T)": 4.47}], "agreement": {"margin": 0.05, "all methods": {"on_each_member's_sign": {"agree": 4, "disagree": 0}, "on_each_pair's_order": {"agree": 5, "disagree": 0, "too_close_to_tell": 1}}, "PBE0-D3(BJ) against ωB97M-V": {"on_each_member's_sign": {"agree": 4, "disagree": 0}, "on_each_pair's_order": {"agree": 6, "disagree": 0}, "mean_difference": -0.095, "mean_absolute_difference_as_percent_of_the_mean_size": 3.7, "mean_absolute_difference_in_changes_between_members_as_percent_of_their_mean_size": 36.3}, "r²SCAN-D4 against ωB97M-V": {"on_each_member's_sign": {"agree": 4, "disagree": 0}, "on_each_pair's_order": {"agree": 5, "disagree": 0, "too_close_to_tell": 1}, "mean_difference": -0.198, "mean_absolute_difference_as_percent_of_the_mean_size": 5.3, "mean_absolute_difference_in_changes_between_members_as_percent_of_their_mean_size": 46.1}, "B2GP-PLYP-D3(BJ) against ωB97M-V": {"on_each_member's_sign": {"agree": 4, "disagree": 0}, "on_each_pair's_order": {"agree": 6, "disagree": 0}, "mean_difference": 0.125, "mean_absolute_difference_as_percent_of_the_mean_size": 3.2, "mean_absolute_difference_in_changes_between_members_as_percent_of_their_mean_size": 21.3}, "CCSD(T) against ωB97M-V": {"on_each_member's_sign": {"agree": 4, "disagree": 0}, "on_each_pair's_order": {"agree": 6, "disagree": 0}, "mean_difference": -0.11, "mean_absolute_difference_as_percent_of_the_mean_size": 2.8, "mean_absolute_difference_in_changes_between_members_as_percent_of_their_mean_size": 19.2}}}]}